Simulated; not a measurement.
{"formula": "MgCdZn2Se4", "space_group": "I-42m", "property": "orbital make-up of the electronic states", "method": {"name": "r²SCAN+rVV10, with Löwdin's projections of the states", "program": "our DFT code", "known_error": "In our tests on 61 crystals, our DFT code and VASP agreed within 0.05 eV on a centre and 1 point on a share nine times in ten, but another choice of orbitals often changes a share by 10 to 60% of itself, and typically moves a centre by 0.1 eV, or by 0.3 for an early metal's d and 0.7 for a metal's p."}, "notes": ["Our DFT code projects the states on free atoms' orbitals, made orthogonal by Löwdin's method, and our own script averages over energy, so counts and shares are approximate.", "A shell's centre is the mean energy of the middle 80% of its filled states, over all its element's atoms, and its marks are the means around their 10% and 90% points. Its count includes its share of the bonds, so a formally empty shell has one too.", "In our tests against measurement (in arXiv:1505.05245 and arXiv:2007.11150), r²SCAN put the d states of Zn and Cd 1.6 to 3.2 eV too high.", "Energies are from the valence-band top, and states are counted down to −17 eV. A shell may have gaps between its marks, so its centre is a mean and needn't be a level. Weight in a distant band can pull a mark far out, and the centre too.", "The shares of the highest filled and the lowest empty state are means over any states that are degenerate with them. Those within 0.3 eV can differ, since a flatter band nearby can outweigh that state.", "These states are calculated without spin–orbit coupling, which would split Se 4p.", "The remaining notes are on the crystal's structure and ground state.", "The gap in r²SCAN+rVV10 is typically 20 to 30% too narrow, by our tests."], "caution": "Some of these results are doubtful; see the notes after them.", "structure": {"cell": {"a": 5.796, "c": 11.768}, "sites": [["Mg", "2a", 0, 0, 0], ["Cd", "2b", 0, 0, 0.5], ["Zn", "4d", 0, 0.5, 0.25], ["Se", "8i", 0.2438, 0.2438, 0.1343]], "relaxed_in": "r²SCAN+rVV10", "starting_structure": "a calculated one from the Alexandria database"}, "values": {"filled_shells": {"Cd 4d": {"electrons_per_atom": 10.0, "centre_eV": -7.75, "lower_mark_eV": -7.8, "upper_mark_eV": -7.6}, "Zn 3d": {"electrons_per_atom": 10.0, "centre_eV": -6.16, "lower_mark_eV": -6.3, "upper_mark_eV": -5.8}, "Se 4p": {"electrons_per_atom": 5.2, "centre_eV": -2.07, "lower_mark_eV": -4.6, "upper_mark_eV": -0.6}}, "shares_within_0.3_eV_of_the_valence_band_top_percent": {"Se 4p": 92, "Zn 3d": 3, "Cd 4d": 2, "the rest": 3}, "shares_within_0.3_eV_of_the_conduction_band_bottom_percent": {"Se 4p": 9, "the rest": 91}, "shares_of_the_highest_filled_state_percent": {"Se 4p": 93, "Zn 3d": 4, "Cd 4d": 2, "the rest": 2}, "shares_of_the_lowest_empty_state_percent": {"Se 4p": 2, "the rest": 98}}, "ground_state": {"method": "r²SCAN+rVV10", "program": "our DFT code", "energy_above_hull_meV_per_atom": 22, "magnetic_order": "none"}, "notes_on_the_results": {"notes": ["The rest of the states lies in shells that aren't named, such as most elements' outer s, or in no orbital, as between the atoms. At the conduction-band bottom it is so large that the named shells are a poor description. Most metals' empty p shells aren't projected on, so their neighbours' counts and shares take in part of that weight."]}, "run_times": {"this_property": ["Our DFT code, r²SCAN+rVV10 single point with density of states (8 atoms, 5×5×5 k-mesh, 11×11×11 k-mesh for the density of states): 37 s on 16 vCPUs (Intel Xeon)."]}}